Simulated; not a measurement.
{"formula": "Nd3CoAlS7", "space_group": "P6_3", "property": "vacancy", "of": {"defect": "S vacancy", "site": ["S", "6c", 0.095, 0.5719, 0.278], "charge": 0}, "method": {"name": "r²SCAN supercell, relaxed in a fixed cell", "program": "our DFT code", "known_error": "In 25 pure metals the vacancy's energy was 0.3 eV from the measured one on average and up to 1.1 eV off, and five vacancies other than O's in compounds with a gap were 0.2 to 1.1 eV too low; no alloy or metallic compound was checked, and of magnetic compounds only two oxides, whose O vacancies were 0.3 and 0.9 eV too high."}, "notes": ["It is in an antiferromagnetic supercell of 96 atoms that repeats every 11.7 Å.", "The 4f electrons of Nd are held in the core, so a vacancy's electrons or holes can't change their number here. If they do in the real crystal, the vacancy takes less energy.", "In the compound the chemical potential of S is at most its element's, and wherever it is lower, the vacancy costs less by as much.", "Only the neutral defect was calculated, though in a crystal with a gap a charged one may cost less.", "An element's sites are numbered in the order in which the structure lists them.", "The remaining notes are on the crystal's structure and ground state.", "Nd is calculated as trivalent, with its 4f electrons held in the core, so their moment and levels are left out. Its PAW file is pslibrary's, regenerated with an added f projector that was set by agreement with VASP.", "r²SCAN can choose the wrong magnetic order, or give one to a crystal that really has none."], "caution": "The crystal's structure or ground state is in some doubt; see the notes after the results.", "structure": {"cell": {"a": 9.903, "c": 6.196}, "sites": [["Nd", "6c", 0.153, 0.3765, 0], ["Co", "2a", 0, 0, 0.3145], ["Al", "2b", "1/3", "2/3", 0.4237], ["S", "2b", "1/3", "2/3", 0.7826], ["S", "6c", 0.0961, 0.23, 0.5806], ["S", "6c", 0.095, 0.5719, 0.278]], "relaxed_in": "r²SCAN", "starting_structure": "a calculated one from the Materials Project"}, "values": {"formation_energy_with_its_atom_put_in_its_element_eV": 1.86, "the_same_with_no_atom_moved_eV": 3.63, "element_as": "orthorhombic S₈ (space group Fddd)", "change_of_net_moment_without_4f_moments_muB": 0.0}, "ground_state": {"method": "r²SCAN", "program": "our DFT code", "energy_above_hull_meV_per_atom": 12, "magnetic_order_without_4f_moments": "antiferromagnetic", "kind_of_order_is_decided_in_this_method": false}, "notes_on_the_results": {"notes": ["Of the sites that DFT relaxed, the cheapest is S3.", "Relaxing moves the nearest atom, Al, by 1.20 Å outwards. The distances that shorten by 0.4 Å or more, to under 3.6 Å, are 1 Al–S from 3.88 to 2.32 Å and 1 Al–S from 4.29 to 3.59 Å.", "The crystal's gap in r²SCAN is 0.79 eV, and the vacancy leaves 5.0 electrons in it, about 0.2 eV above the valence band. Further filled levels lie up to about 0.1 eV above the valence band.", "A learned potential (PET-OMat) gave DFT its first guesses. It finds the crystal itself ready to distort, which may be its own error, so it didn't look for other minima, and one may be lower. From the undistorted crystal, DFT reached the same energy. Also relaxed: another S3, 0.02 eV higher (its largest move is Al's 1.21 Å, its shortest new contact is Al–S at 2.33 Å and its highest filled level lies about 0.4 eV above the valence band); a third S3, 0.05 eV higher (its largest move is Al's 1.22 Å, its shortest new contact is Al–S at 2.33 Å and its highest filled level lies about 0.4 eV above the valence band); S2 from the undistorted crystal, 0.29 eV higher (its largest move is Co's 0.36 Å and its highest filled level lies about 0.4 eV above the valence band); another S2 from the undistorted crystal, 0.31 eV higher; a third S2 from the undistorted crystal, 0.33 eV higher; S2 from its first guess, 0.42 eV higher; another S2 from its first guess, 0.45 eV higher; a third S2 from its first guess, 0.47 eV higher. A further site was relaxed only with that potential, which puts S1 higher, though it can misrank them.", "The remaining notes are on the crystal's structure and ground state.", "In its magnetic order, a distortion shifts atoms by up to 0.02 Å, which is averaged out in the structure that is given.", "Without a U, the gap in r²SCAN of a compound with moments on an open d shell can be several times too narrow."]}, "run_times": {"this_property": ["The learned potential PET-OMat, relaxations of a supercell with a vacancy (95 atoms, 7 defect positions): 88 s on 16 vCPUs (AMD EPYC).", "Our DFT code, r²SCAN relaxation in a fixed cell, 13 runs (9 k-points, spin-polarised): from 4.3 min (95 atoms, 10 steps) to 8.4 min (95 atoms, 13 steps) on 16 vCPUs (AMD EPYC), summing to 81 min.", "Our DFT code, r²SCAN single point, 12 runs (spin-polarised): from 41 s (48 atoms, 18 k-points) to 11 min (96 atoms, 24 k-points) on 16 vCPUs (AMD EPYC), summing to 52 min.", "Together these used 36 vCPU-hours.", "Its runs, timed or not, include those on the perfect crystal, but not any shared ones behind its element's energy."]}}